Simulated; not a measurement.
{"formula": "NbWMo2", "space_group": "Fm-3m", "property": "relaxed structure and formation energy", "method": {"name": "r²SCAN", "program": "dft", "known_error": "On alloys and other crystals with few anions or none in our tests, it missed measured formation enthalpies by 0.05 eV per atom and volumes by 1.5% on average. Its competing phases and elements may have used any of our builds. Put on one zero, their energies agreed within 0.13 meV per atom in nine of ten, but about one magnetic run in fifty ended in another state."}, "notes": ["A learned potential took the relaxation's first steps, and DFT finished it. No distortion of lower symmetry was looked for, except any that an order of spins or orbitals brings, so the crystal may be unstable against one.", "The values with spin–orbit coupling rest on a further run, with no atom moved. All the others leave it out.", "The hull is built from a list of measured and predicted phases of these elements, in the same method. Most of those were relaxed by a learned potential and then loosely by DFT, which in a few left the potential's cell as it was.", "In our tests the cohesive energies of 22 transition metals missed by 0.4 eV per atom on average, and a compound carries its elements' errors in proportion.", "The states at the Fermi level are averaged over about 0.1 eV.", "The formation energy is relative to bcc Nb, bcc W and bcc Mo.", "Our list of phases has no other structure of this formula, so none was compared."], "values": {"formation_energy_eV_per_atom": -0.107, "energy_above_hull_meV_per_atom": 0, "cohesive_energy_eV_per_atom": 6.52, "band_gap_eV": 0.0, "states_at_fermi_level_per_eV_per_atom": 0.49, "unenhanced_sommerfeld_coefficient_mJ_per_K2_per_mol_of_atoms": 1.17, "density_g_per_cm3": 12.03, "volume_Å3_per_atom": 16.17, "magnetic_order": "none", "formation_energy_with_spin_orbit_eV_per_atom": -0.101, "band_gap_with_spin_orbit_eV": 0.0, "states_at_fermi_level_with_spin_orbit_per_eV_per_atom": 0.49, "dimensions_of_bonding": 3, "is_polar": false, "nearest_neighbours_Å": {"Nb–Mo": 2.76, "W–Mo": 2.76}, "neighbours": {"Nb": "8 Mo at 2.76 Å and 6 W at 3.19 Å", "W": "8 Mo at 2.76 Å and 6 Nb at 3.19 Å", "Mo": "4 Nb at 2.76 Å, 4 W at 2.76 Å and 6 Mo at 3.19 Å"}, "lowest_mixture_of_other_formulas": [{"formula": "Nb2W3Mo4", "space_group": "P-3m1", "share_of_atoms": 0.75, "formation_energy_eV_per_atom": -0.096, "structure_is_from": "Alexandria"}, {"formula": "NbMo2", "space_group": "I4/mmm", "share_of_atoms": 0.25, "formation_energy_eV_per_atom": -0.114, "structure_is_from": "OQMD"}], "energy_above_that_mixture_meV_per_atom": -7}, "structure": {"cell": {"a": 6.373}, "sites": [["Nb", "4a", 0, 0, 0], ["W", "4b", 0.5, 0.5, 0.5], ["Mo", "8c", 0.25, 0.25, 0.25]], "relaxed_in": "r²SCAN", "before_relaxation": {"source": "a calculated one from the Open Quantum Materials Database", "space_group": "Fm-3m", "cell": {"a": 6.399}, "sites": [["Nb", "4a", 0, 0, 0], ["W", "4b", 0.5, 0.5, 0.5], ["Mo", "8c", 0.25, 0.25, 0.25]]}}, "notes_on_the_results": {"notes": ["The relaxed crystal is itself among the listed phases, one from OQMD.", "No lower state came from starting with parallel spins."]}, "run_times": {"relaxation_and_ground_state": ["The learned potential PET-MAD, first guess at the structure, which DFT may not use (4 atoms): 13 s on 4 vCPUs (Intel Xeon).", "r²SCAN single point, 4 runs (4 atoms): from 3 s (8×8×8 k-mesh, light settings) to 6 s (8×8×8 k-mesh, spin-polarised, light settings) on 4 vCPUs (AMD EPYC), summing to 18 s.", "r²SCAN relaxation, 2 runs (4 atoms): 6 s (8×8×8 k-mesh, 6 steps) and 9 s (15×15×15 k-mesh, 4 steps) on 4 vCPUs (AMD EPYC).", "r²SCAN single point with band energies (4 atoms, 9×9×9 k-mesh, bands at 132 k-points): 7 s on 4 vCPUs (AMD EPYC).", "r²SCAN single point with density of states (4 atoms, 13×13×13 k-mesh): 10 s on 4 vCPUs (AMD EPYC).", "r²SCAN+SOC single point with density of states (4 atoms, 13×13×13 k-mesh): 9 s on 16 vCPUs (AMD EPYC).", "Together these used 6.6 vCPU-minutes."]}}